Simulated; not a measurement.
{"formula": "AgCuZnSnSe4", "space_group": "I-4", "property": "point defect", "of": {"defect": "Pr on Ag's site"}, "method": {"name": "HSE06 supercell at one k-point, with the atoms held where r²SCAN+rVV10 left them after a search in PBEsol, and corrected for its size, with the 4f electrons of Pr held in the core, as many as Pr³⁺ has", "program": "VASP 6.6.1, with our DFT code for the band gap and the permittivities, and pydefect 0.10.1 for the correction", "known_error": "This sort of defect wasn't checked systematically, but donors' levels deeper than 0.1 eV were 0.3 eV from measured ones on average, and anion vacancies' 0.5 eV; any level at which the 4f shell of Pr gains or loses an electron is missing, and so is any charge that needs one."}, "notes": ["Charges from +2 to 0 were calculated, in a supercell of 48 atoms whose images lie 10.8 Å apart. There, at one mean-value k-point, away from Γ, VASP relaxed eleven defect structures with PBEsol, and then, with r²SCAN+rVV10, the best at each charge that the defect held. A relaxation stops, often at its first step in the second functional, once it is predicted to gain under 4 meV more in the first or 8 meV in the second, and that gain is counted. One that runs out of steps may have up to 50 meV left. The size correction (after Kumagai and Oba) uses a static permittivity of 12.4 to 12.9 by axis, from our DFT code's perturbation theory with r²SCAN. That functional gives this crystal a direct gap of only 0.13 eV, so the permittivity is a rough one, from a coarse k-mesh that avoids the points of high symmetry.", "Only the nearest neighbours are listed, so longer bonds may be left out.", "The remaining notes are on the crystal's structure and ground state.", "r²SCAN+rVV10 puts Cu's and Ag's filled d levels too high, so such a compound's gap is typically 0.6 to 1.1 eV too narrow, and can close."], "caution": "Some of these results are doubtful; see the notes after them.", "structure": {"cell": {"a": 5.804, "c": 11.531}, "sites": [["Ag", "2a", 0, 0, 0], ["Cu", "2c", 0, 0.5, 0.25], ["Zn", "2b", 0, 0, 0.5], ["Sn", "2d", 0, 0.5, 0.75], ["Se", "8g", 0.2257, 0.2497, 0.3727]], "relaxed_in": "r²SCAN+rVV10", "starting_structure": "a calculated one from the Open Quantum Materials Database"}, "values": {"host_band_gap_eV": 0.79, "stable_charges": [2, 0], "further_charges_may_be_stable": true, "transition_levels": [{"charges": "+2/0", "above_valence_band_eV": 0.62, "below_conduction_band_eV": 0.17}]}, "ground_state": {"method": "r²SCAN+rVV10", "program": "our DFT code", "energy_above_hull_meV_per_atom": 21, "magnetic_order": "none"}, "notes_on_the_results": {"notes": ["VASP then ran HSE06 on three of the defect's structures and on the perfect cell, with the atoms held. Those are the states that were stable in r²SCAN or might become so, and the hybrid hasn't tested any other charge. The valence-band top is the perfect cell's highest level, moved by r²SCAN's step from its k-point to the true top, and the gap of 0.8 eV is HSE06's by our DFT code. These values leave out spin–orbit coupling, which narrows the ground state's gap by 0.04 eV.", "As the Fermi level rises through the gap, the defect's charge goes from +2 to 0. (+2/0) lies 0.62 eV above the valence-band top and 0.17 eV below the conduction-band bottom. It takes more than one electron at once, but there the charge +1 lies 0.09 eV higher, so near that a negative U isn't shown. No negative state was found to be stable in the gap.", "Counting from the valence-band top, the study from r²SCAN+rVV10's energies, in the same gap, has (+2/+1) at 0.54 eV; (+1/0) at 0.56 eV.", "At a charge of +2, it has 4 Se at 2.84 Å, where Ag had 4 Se at 2.61 Å. At a charge of 0, it has 5 Se at 2.81 to 3.02 Å, 1 Cu at 3.24 Å and 1 Zn at 3.34 Å, where Ag had 4 Se at 2.61 Å, and lies 1.1 Å off the site, and 3 Se atoms have moved 0.6 to 0.8 Å off their sites.", "The 4f electrons of Pr are held in the core, so any band edge, level or trapping that they would bring is left out. No run was made at a negative charge, since the search stops where PBEsol shows no level of the defect's own for more electrons, so such a state isn't ruled out."]}, "run_times": {"this_property": ["Our DFT code, r²SCAN single point, 2 runs (8 atoms): 15 s (200 k-points) and 30 s (4×4×4 k-mesh) on 4 vCPUs.", "Our DFT code, r²SCAN single point with band energies, 4 runs (8 atoms): from 11 s (5×5×5 k-mesh, bands at 4 k-points) to 27 s (128 k-points, bands at 97 k-points) on 4 vCPUs (Intel Xeon 6975P-C), summing to 64 s.", "Our DFT code, HSE06 single point with band energies, 2 runs (8 atoms, 75 k-points): 46 s (bands at 3 k-points) and 68 s (bands at 1 k-point) on 16 vCPUs (AMD EPYC).", "Our DFT code, HSE06 single point (8 atoms, 75 k-points): 39 s on 16 vCPUs (AMD EPYC).", "Our DFT code, r²SCAN DFPT permittivity and Born charges with their ground state (8 atoms, 4×4×4 k-mesh): 11 min on 4 vCPUs (Intel Xeon 6975P-C).", "Our DFT code, r²SCAN DFPT Γ-point phonons with their ground state (8 atoms, 4×4×4 k-mesh): 23 min on 4 vCPUs (AMD EPYC 9R45).", "pydefect, finite-size charge corrections, 11 runs: 2 to 3 s each on 4 vCPUs (AMD EPYC), summing to 28 s.", "Its runs, timed or not, include those on the perfect crystal, and the semilocal search for the defect's structures."]}}